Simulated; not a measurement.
{"material": "amorphous SiO₂/largely crystalline HfO₂ with an oxide layer of 50% Tb and 50% Ti", "family": "dipole layers between amorphous silica and largely crystalline hafnia", "design": {"dopant": "Tb", "codopant": "Ti", "share": 50}, "added_cations_1e14_per_cm2": {"Tb": 3.63, "Ti": 3.63}, "method": "Learned potentials made this structure. NEP89 quenched the two films, and PET-MAD relaxed them, and then, with every mass set to 25 u, melted the middle of the stack at 5000 K, held it at 3200 K for 4.5 ps, cooled it to 1400 K in 9 ps and then to 100 K, and relaxed it. r²SCAN in our DFT code at 500 eV (PAW, Γ point, dipole correction) then relaxed it for up to 12 steps, towards 0.12 eV/Å. Atoms tagged 0 stayed where the potentials put them, and those tagged 2 moved as one body. The undoped stacks' and crystalline oxides' values were calculated beforehand in our DFT code, with the same PAW files. A threshold shift is the vacuum step of a blank, which is the same stack with a layer of HfO₂, less this stack's. The learned potential is poor for open 4f shells, so it melted Y in place of Tb, and only the DFT relaxation tells the two apart. There Tb is trivalent, with its 4f electrons held in the core, so their levels are left out of the gap.", "check_against_measurements": "This method missed its check: for six elements, differences between mean shifts were 0.32 V off, where 0.25 was allowed and predicting no change gives 0.44. That supports a large change's direction, and not its size. The other quantities are unchecked. No measured shift was compared for Tb. Measured with Ti alone, in other stacks: about +0.25 V for 1 nm of its oxide (Maeng et al., Applied Physics Letters 96, 082905, 2010).", "limits": "There is no silicon channel, gate metal or fixed charge, and the layer was put at the interface by hand. The potentials have no explicit long-range electrostatics. PET-MAD's energies favour large dipoles more than r²SCAN's do, so it probably exaggerates differences between layers. The slab's free faces can set its gap. The melt's height is fixed by an assumed volume for each oxide, which the added thickness mostly repeats.", "note": "This is one small glass. Its step scatters from glass to glass by 0.6 to 1.2 V, depending on the layer, so only the mean of many is a prediction. A state's shares are as our DFT code divides it among the atoms, and another division would give other shares.", "caution": "Some of these results are doubtful; see the notes after them.", "zero_of_the_shifts": "The blank only adds HfO₂ to HfO₂, which should shift nothing, yet its vacuum step lies 0.26 ± 0.05 V from that of the stack with no layer, for an unknown cause. So the zero of these shifts is unsure by about that much, and those from the blank were mostly more negative than the measured ones. This layer's mean shift is negative from the blank and positive from the stack with no layer, so the calculation doesn't show which way it moves a threshold.", "threshold_shift_of_all_cells_V": {"mean": -0.234, "standard_error": 0.068, "cells": 128, "mean_from_the_stack_with_no_layer": 0.031}, "r2SCAN": {"vacuum_step_hafnia_less_silica_eV": -0.89, "slab_gap_eV": 3.313, "highest_filled_state_shares": {"Si": 0.0, "O": 0.95, "Hf": 0.05, "Tb": 0.0, "Ti": 0.0}, "lowest_empty_state_shares": {"Si": 0.0, "O": 0.21, "Hf": 0.01, "Tb": 0.01, "Ti": 0.76}, "threshold_shift_V": -0.962, "largest_force_left_eV_per_angstrom": 0.11, "dopants": {"Tb": {"effective_coordination_number": 5.57, "oxygen_bond_angstrom": 2.275, "share_of_its_oxygens_on_Si": 0.1, "share_of_its_oxygens_on_Hf": 0.65}, "Ti": {"effective_coordination_number": 4.16, "oxygen_bond_angstrom": 1.864, "share_of_its_oxygens_on_Si": 0.38, "share_of_its_oxygens_on_Hf": 0.31}}, "Si_O_Si_bridges": 45, "oxygens_on_one_Si": 6, "O_O_bonds": 0}, "structure_from_the_learned_potentials": {"cell_angstrom": [10.5, 10.5, 29.0], "elements": "Si Si Si O O O O O Si O O O O O O O O O Si O Si O O O Si O O O O O Si O Si O O Si Si O Si Si Si O O O Si O O O Si O O Si O Si Si O O O O O O O O Si O O O Si Si O Si Si Hf O O Hf Hf O Hf O O O O O O Hf O Hf O Hf Hf O O Hf Hf O O O O Hf O O Hf O O O O Hf Hf Hf O Hf O O O O O Hf O O O O O Hf O Hf Hf O Hf O O O Hf O Hf O O O O O Hf O O O Tb O O O O O Ti Ti O O O O O O O Tb Ti O O Tb Tb Ti", "tags": "1010001100100101101101001010101101011000111101100110110100011001010110001221222122211212222212121222111211211122111121211121212211112222212111211111111111111111111111", "positions_angstrom": [[5.017, 9.575, 10.595], [5.356, 6.507, 5.999], [5.572, 1.543, 9.267], [4.18, 5.397, 5.838], [1.628, 4.806, 5.766], [1.114, 8.47, 7.933], [5.005, 2.352, 10.532], [5.106, 3.875, 12.62], [8.049, 5.33, 6.211], [6.78, 2.412, 8.664], [2.554, 4.307, 12.207], [6.089, 2.103, 6.147], [2.906, 4.525, 8.062], [3.465, 1.763, 12.584], [0.042, 10.028, 6.134], [8.325, 2.93, 11.361], [4.184, 6.145, 13.282], [6.75, 5.894, 5.406], [2.965, 5.596, 9.362], [5.361, 9.681, 12.167], [1.043, 8.726, 6.341], [5.344, 8.113, 9.973], [2.514, 9.02, 5.782], [9.442, 9.755, 8.467], [0.337, 1.84, 9.654], [4.476, 9.098, 7.685], [2.768, 8.248, 11.992], [7.927, 3.803, 6.719], [3.456, 10.037, 10.392], [8.487, 1.21, 6.916], [9.34, 4.018, 10.698], [1.629, 1.928, 10.671], [0.017, 8.71, 9.091], [10.304, 4.626, 11.875], [3.513, 2.834, 6.125], [1.873, 1.652, 12.305], [8.789, 1.376, 11.769], [0.571, 7.324, 5.68], [4.574, 1.642, 6.498], [4.758, 7.742, 8.519], [4.844, 2.355, 12.105], [9.765, 0.973, 10.534], [5.981, 0.083, 9.775], [7.682, 0.2, 11.87], [0.358, 5.767, 6.119], [10.282, 3.34, 9.575], [0.869, 9.221, 10.348], [5.62, 6.753, 7.582], [9.351, 6.058, 8.645], [1.619, 5.738, 10.314], [8.652, 5.162, 9.813], [4.083, 9.208, 6.104], [4.151, 5.318, 10.513], [1.285, 5.3, 11.892], [9.804, 0.37, 7.338], [9.705, 7.393, 9.474], [4.896, 7.964, 5.38], [0.142, 5.61, 7.74], [4.504, 1.344, 8.103], [9.344, 1.437, 13.255], [1.632, 0.039, 12.42], [0.369, 1.413, 8.043], [4.37, 0.25, 5.68], [4.026, 5.017, 12.132], [9.456, 5.36, 5.384], [1.604, 8.317, 14.783], [3.315, 7.041, 8.685], [2.154, 9.53, 11.251], [6.51, 0.002, 12.977], [8.207, 6.273, 7.531], [3.06, 4.377, 6.439], [7.349, 2.369, 7.128], [9.872, 7.381, 18.182], [9.939, 5.015, 23.564], [6.442, 7.822, 23.619], [6.44, 7.364, 18.285], [1.192, 8.973, 23.188], [9.941, 10.265, 23.565], [8.19, 3.722, 23.193], [3.23, 6.375, 16.054], [1.191, 7.503, 21.798], [1.189, 4.979, 21.606], [2.939, 5.015, 23.56], [10.232, 1.59, 15.991], [6.393, 7.003, 16.18], [2.941, 1.139, 22.09], [1.176, 0.725, 17.99], [8.193, 8.972, 23.193], [6.438, 2.572, 23.62], [6.44, 1.136, 22.095], [1.19, 3.723, 23.188], [8.188, 2.252, 21.806], [6.485, 3.555, 19.637], [2.941, 6.389, 22.09], [8.199, 4.666, 19.518], [4.699, 10.228, 21.607], [6.44, 0.878, 19.924], [2.942, 7.825, 23.615], [4.696, 4.979, 21.608], [4.691, 3.723, 23.19], [2.918, 3.545, 19.778], [2.884, 6.096, 19.896], [8.185, 9.995, 19.477], [8.191, 7.502, 21.804], [6.644, 10.042, 14.458], [8.11, 6.022, 18.048], [8.19, 4.976, 21.61], [2.981, 7.248, 18.177], [1.184, 9.895, 19.499], [2.954, 2.1, 18.292], [4.693, 7.503, 21.802], [9.938, 1.137, 22.092], [9.968, 8.847, 19.69], [4.392, 8.21, 14.657], [2.94, 8.78, 19.602], [6.471, 6.096, 19.98], [8.19, 10.227, 21.61], [6.446, 2.11, 18.146], [6.44, 5.013, 23.567], [9.925, 3.553, 19.61], [5.864, 4.704, 15.2], [4.725, 6.087, 18.138], [1.189, 10.228, 21.606], [9.943, 2.082, 18.126], [9.944, 7.824, 23.616], [4.697, 9.926, 19.504], [4.694, 8.973, 23.19], [1.188, 2.252, 21.799], [1.186, 4.676, 19.448], [6.397, 8.836, 19.734], [4.619, 3.248, 17.969], [9.952, 6.103, 19.883], [6.442, 6.386, 22.094], [4.691, 2.254, 21.8], [9.94, 6.388, 22.092], [6.441, 10.263, 23.569], [2.942, 10.266, 23.558], [1.271, 3.237, 17.897], [2.939, 2.575, 23.614], [1.168, 8.586, 17.71], [4.698, 4.647, 19.514], [2.962, 0.848, 19.919], [9.941, 2.574, 23.617], [9.951, 0.882, 19.895], [1.183, 10.205, 15.954], [1.211, 6.036, 17.895], [8.179, 0.884, 18.002], [9.676, 6.882, 16.196], [10.207, 4.366, 15.183], [3.058, 0.487, 15.897], [4.915, 6.443, 15.3], [10.029, 2.626, 14.527], [8.164, 8.561, 17.979], [4.706, 8.604, 17.746], [6.072, 1.92, 16.027], [8.21, 3.438, 17.665], [5.962, 1.639, 13.076], [1.375, 6.297, 13.173], [8.034, 3.287, 14.613], [8.177, 5.188, 15.996], [2.864, 7.686, 13.688], [4.789, 0.729, 17.984], [1.124, 2.428, 13.495], [0.994, 6.07, 15.496], [4.99, 10.098, 15.94], [6.308, 3.008, 14.642]]}, "structure_after_r2SCAN": {"cell_angstrom": [10.5, 10.5, 29.0], "elements": "Si Si Si O O O O O Si O O O O O O O O O Si O Si O O O Si O O O O O Si O Si O O Si Si O Si Si Si O O O Si O O O Si O O Si O Si Si O O O O O O O O Si O O O Si Si O Si Si Hf O O Hf Hf O Hf O O O O O O Hf O Hf O Hf Hf O O Hf Hf O O O O Hf O O Hf O O O O Hf Hf Hf O Hf O O O O O Hf O O O O O Hf O Hf Hf O Hf O O O Hf O Hf O O O O O Hf O O O Tb O O O O O Ti Ti O O O O O O O Tb Ti O O Tb Tb Ti", "tags": "1010001100100101101101001010101101011000111101100110110100011001010110001221222122211212222212121222111211211122111121211121212211112222212111211111111111111111111111", "positions_angstrom": [[5.018, 9.565, 10.562], [5.356, 6.507, 5.999], [5.572, 1.542, 9.251], [4.18, 5.397, 5.838], [1.628, 4.806, 5.766], [1.114, 8.47, 7.933], [4.947, 2.373, 10.466], [5.124, 3.829, 12.578], [8.049, 5.33, 6.211], [6.78, 2.412, 8.664], [2.584, 4.292, 12.181], [6.089, 2.103, 6.147], [2.906, 4.525, 8.062], [3.51, 1.71, 12.578], [0.042, 10.028, 6.134], [8.34, 2.869, 11.254], [4.259, 6.115, 13.244], [6.75, 5.894, 5.406], [2.985, 5.588, 9.348], [5.384, 9.666, 12.125], [1.043, 8.726, 6.341], [5.372, 8.107, 9.955], [2.514, 9.02, 5.782], [9.442, 9.755, 8.467], [0.402, 1.844, 9.626], [4.476, 9.098, 7.685], [2.877, 8.181, 11.913], [7.927, 3.803, 6.719], [3.463, 10.027, 10.344], [8.487, 1.21, 6.916], [9.367, 3.98, 10.653], [1.703, 1.906, 10.623], [0.017, 8.71, 9.091], [10.329, 4.555, 11.847], [3.513, 2.834, 6.125], [1.926, 1.599, 12.244], [8.817, 1.321, 11.656], [0.571, 7.324, 5.68], [4.574, 1.642, 6.498], [4.758, 7.742, 8.519], [4.856, 2.317, 12.036], [9.843, 0.949, 10.469], [5.986, 0.09, 9.762], [7.738, 0.12, 11.727], [0.358, 5.767, 6.119], [10.35, 3.343, 9.546], [0.884, 9.178, 10.354], [5.62, 6.753, 7.582], [9.351, 6.058, 8.645], [1.62, 5.688, 10.258], [8.669, 5.138, 9.8], [4.083, 9.208, 6.104], [4.175, 5.314, 10.491], [1.303, 5.265, 11.827], [9.804, 0.37, 7.338], [9.7, 7.392, 9.47], [4.896, 7.964, 5.38], [0.142, 5.61, 7.74], [4.504, 1.344, 8.103], [9.372, 1.366, 13.133], [1.693, -0.01, 12.384], [0.369, 1.413, 8.043], [4.37, 0.25, 5.68], [4.054, 5.005, 12.105], [9.456, 5.36, 5.384], [1.625, 8.456, 14.553], [3.315, 7.041, 8.685], [2.2, 9.452, 11.226], [6.594, -0.035, 12.861], [8.207, 6.273, 7.531], [3.06, 4.377, 6.439], [7.349, 2.369, 7.128], [9.864, 7.383, 17.9], [9.935, 4.991, 23.211], [6.439, 7.798, 23.266], [6.459, 7.39, 17.979], [1.189, 8.949, 22.836], [9.937, 10.241, 23.212], [8.186, 3.698, 22.84], [3.1, 6.504, 15.701], [1.187, 7.479, 21.445], [1.186, 4.955, 21.253], [2.936, 4.991, 23.207], [10.162, 1.625, 15.75], [6.515, 7.067, 15.87], [2.937, 1.115, 21.737], [1.059, 0.704, 17.687], [8.189, 8.948, 22.84], [6.434, 2.548, 23.267], [6.436, 1.112, 21.742], [1.187, 3.699, 22.835], [8.185, 2.228, 21.454], [6.458, 3.568, 19.313], [2.938, 6.365, 21.737], [8.197, 4.657, 19.188], [4.696, 10.204, 21.254], [6.466, 0.88, 19.612], [2.938, 7.801, 23.262], [4.692, 4.955, 21.255], [4.688, 3.699, 22.837], [2.932, 3.546, 19.388], [2.971, 6.088, 19.499], [8.18, 10.008, 19.154], [8.188, 7.478, 21.451], [6.768, 10.032, 14.341], [8.119, 6.045, 17.758], [8.186, 4.952, 21.257], [2.943, 7.279, 17.828], [1.187, 9.88, 19.172], [2.954, 2.013, 17.792], [4.69, 7.479, 21.449], [9.935, 1.113, 21.74], [9.975, 8.841, 19.366], [4.456, 8.264, 14.554], [2.933, 8.758, 19.285], [6.392, 6.097, 19.604], [8.186, 10.203, 21.257], [6.464, 2.122, 17.857], [6.436, 4.989, 23.214], [9.931, 3.554, 19.293], [5.866, 4.716, 15.09], [4.749, 6.038, 17.541], [1.186, 10.204, 21.253], [9.919, 2.085, 17.844], [9.94, 7.8, 23.263], [4.689, 9.908, 19.19], [4.691, 8.949, 22.838], [1.185, 2.228, 21.446], [1.214, 4.625, 19.102], [6.391, 8.836, 19.425], [4.618, 3.217, 17.593], [9.936, 6.09, 19.566], [6.438, 6.362, 21.741], [4.688, 2.23, 21.448], [9.936, 6.364, 21.739], [6.438, 10.239, 23.216], [2.938, 10.242, 23.206], [1.265, 3.211, 17.541], [2.935, 2.551, 23.261], [1.194, 8.588, 17.376], [4.666, 4.643, 19.102], [2.959, 0.826, 19.502], [9.938, 2.55, 23.264], [9.916, 0.873, 19.587], [1.144, 10.329, 15.631], [1.184, 6.038, 17.598], [8.173, 0.888, 17.675], [9.628, 6.964, 15.905], [10.177, 4.389, 14.972], [3.018, 0.792, 15.934], [4.951, 6.394, 15.295], [10.003, 2.669, 14.32], [8.155, 8.572, 17.682], [4.694, 8.595, 17.437], [6.086, 1.914, 15.72], [8.192, 3.456, 17.362], [6.034, 1.597, 12.906], [1.365, 6.328, 13.025], [8.023, 3.341, 14.298], [8.154, 5.255, 15.692], [2.959, 7.688, 13.672], [4.91, 0.695, 17.686], [1.159, 2.379, 13.41], [0.932, 6.122, 15.239], [5.0, 10.173, 15.691], [6.306, 3.058, 14.403]]}, "notes_on_the_results": {"known_limit": "Where our DFT code holds a lanthanide's 4f shell in the core, it uses pslibrary's PAW files with an added f projector. That projector was set by agreement with VASP, so a repeat in VASP isn't wholly independent. "}, "run_times": ["melt and quench of 2 cells with the learned potential PET-MAD, 64 runs (166 atoms): 2,041 to 7,983 s each on 4 vCPUs (AMD EPYC, Intel Xeon).", "r²SCAN relaxation in our DFT code, 128 runs (166 atoms): 125 to 1,268 s each on 16 vCPUs (AMD EPYC, Intel Xeon).", "HSE06 single point in our DFT code, 4 runs (166 atoms): 578 to 921 s each on 16 vCPUs (AMD EPYC, Intel Xeon)."]}